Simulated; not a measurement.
{"material": "amorphous Si₀.₇B₀.₃O₀.₄₁N₀.₉₆ on 4H-SiC", "family": "amorphous insulators on GaN and silicon carbide", "design": {"channel": "4H-SiC", "host": "Si", "guest": "B", "share": 0.3, "nitrogen": 0.7}, "what": "one cell of amorphous Si₀.₇B₀.₃O₀.₄₁N₀.₉₆", "formula": "B17N55O23Si40", "method": "Quenched from the melt with the learned potential PET-MAD, which also gave the vibrations, and relaxed with its cell in r²SCAN (our DFT code). The gap with vibrations is from one snapshot, so its difference from the gap at rest is noisy. A gap is at Γ. It passes over one filled level for every 20 anions, and up to as many empty ones that are spread over fewer than ten atoms. The optical permittivity is from r²SCAN in VASP.", "check_against_measurements": {"summary": "Barriers for holes were compared with 18 photoemission values from three groups, mostly of simple oxides on GaN. A change of insulator within one group's values was 0.63 eV off, against 1.03 eV for predicting no change, but among the metal oxides alone it was hardly better than predicting no change. Barriers for electrons failed the same check (1.6 eV off, no better than no change), and oxynitrides, the interface's own dipole and the other properties are unchecked.", "properties": {"barrier for holes": {"bar": "missed, with an error in a change of 0.63 eV, where 0.5 was allowed and predicting no change gives 1.03", "least_change_taken_as_resolved": "0.65 eV"}}, "failed": {"barrier for electrons": "an error in a change of 1.63 eV, against a bar of 0.50 and 1.60 for predicting no change"}}, "known_limit": "Against 12 measured cases on GaN and SiC, ten of this method's conduction edges were within about 0.8 eV, as often high as low. MgO's was about 3 eV too low, and that of an oxide of Al and Ti 1.5 eV too high. So a change in the barrier for electrons between insulators was no better than predicting none.", "caveats": ["By our own rule, a cell is partly crystallised if its cations' strongest Bragg peak is over half a perfect crystal's. Glassy ones have 0.15 to 0.4 of it, and some lie between.", "The hybrid's gaps of these glasses can miss those of real films by about 2 eV either way. Silica's is 9.9 eV against a measured 8.9 (Afanas'ev and Stesmans, 2000), and MgO's barriers on GaN are 2.3 eV for holes and 0.1 for electrons, against a measured 1.2 and 2.8 (Supardan and colleagues, 2019)."], "quench_ps": 13.8, "partly_crystallised": false, "density_g_cm3": 2.455, "optical_permittivity_zz": 3.021, "gap_ev": {"r2scan": 3.814, "hse06": 4.692, "dielectric_dependent_pbe0": 6.16, "dielectric_dependent_pbe0_with_vibrations": 5.819}, "cations": {"B": {"anions_around": 2.882, "median_bond_angstrom": 1.439}, "Si": {"anions_around": 4.0, "median_bond_angstrom": 1.718}}, "largest_force_left_ev_angstrom": 0.04, "structure_from_learned_potential": {"lattice_angstrom": [[11.851, 0.0, 0.0], [0.0, 11.851, 0.0], [0.0, 0.0, 11.851]], "sites_fractional": [["Si", 0.6666, 0.9827, 0.1242], ["Si", 0.7358, 0.7908, 0.7474], ["B", 0.1889, 0.1053, 0.2172], ["N", 0.9769, 0.1937, 0.8146], ["B", 0.0714, 0.2487, 0.7847], ["Si", 0.3128, 0.9522, 0.8315], ["Si", 0.1422, 0.5104, 0.4595], ["O", 0.5885, 0.7848, 0.9734], ["O", 0.4394, 0.3606, 0.023], ["N", 0.8572, 0.293, 0.4881], ["Si", 0.7843, 0.6229, 0.442], ["Si", 0.1569, 0.774, 0.732], ["Si", 0.0223, 0.4209, 0.6762], ["N", 0.576, 0.3041, 0.4095], ["N", 0.4502, 0.343, 0.5783], ["B", 0.5592, 0.5896, 0.285], ["O", 0.5765, 0.0624, 0.3416], ["N", 0.1293, 0.6376, 0.4082], ["Si", 0.8635, 0.6239, 0.627], ["B", 0.3898, 0.7716, 0.9784], ["N", 0.3847, 0.0719, 0.7934], ["N", 0.2917, 0.4201, 0.7011], ["N", 0.4154, 0.6782, 0.9034], ["N", 0.2552, 0.8822, 0.7156], ["N", 0.3928, 0.8824, 0.9266], ["B", 0.7189, 0.996, 0.8942], ["Si", 0.1819, 0.8835, 0.3417], ["N", 0.5171, 0.5312, 0.3827], ["O", 0.7519, 0.9464, 0.0178], ["N", 0.8936, 0.9192, 0.5461], ["Si", 0.5525, 0.3304, 0.6895], ["Si", 0.5129, 0.1162, 0.8385], ["N", 0.1013, 0.5159, 0.6029], ["Si", 0.4007, 0.849, 0.4586], ["N", 0.4791, 0.8891, 0.5685], ["N", 0.596, 0.0017, 0.8754], ["N", 0.6871, 0.8982, 0.6534], ["O", 0.4469, 0.8733, 0.3264], ["Si", 0.1221, 0.0022, 0.0132], ["N", 0.1068, 0.1051, 0.1187], ["N", 0.956, 0.951, 0.7635], ["N", 0.6359, 0.6862, 0.7814], ["Si", 0.2643, 0.1461, 0.8321], ["Si", 0.002, 0.9885, 0.4736], ["O", 0.6546, 0.8851, 0.4076], ["B", 0.8155, 0.6387, 0.0459], ["Si", 0.0434, 0.7292, 0.4692], ["O", 0.7621, 0.8691, 0.8596], ["O", 0.1958, 0.0076, 0.2776], ["Si", 0.4584, 0.4557, 0.9225], ["Si", 0.6688, 0.7983, 0.3], ["N", 0.4843, 0.1811, 0.9679], ["N", 0.7218, 0.6391, 0.5774], ["N", 0.8307, 0.7451, 0.0191], ["Si", 0.1833, 0.1373, 0.6003], ["Si", 0.8178, 0.1743, 0.4145], ["Si", 0.8964, 0.0886, 0.7813], ["N", 0.3042, 0.508, 0.5212], ["B", 0.3518, 0.4116, 0.6009], ["Si", 0.5962, 0.1971, 0.3118], ["B", 0.3975, 0.2661, 0.9655], ["N", 0.368, 0.2952, 0.3835], ["B", 0.0129, 0.9133, 0.8601], ["N", 0.3134, 0.485, 0.9056], ["O", 0.0308, 0.3025, 0.605], ["N", 0.1769, 0.1938, 0.7299], ["B", 0.3758, 0.2362, 0.2714], ["N", 0.792, 0.5338, 0.0713], ["N", 0.6711, 0.1229, 0.1138], ["Si", 0.789, 0.3996, 0.5569], ["O", 0.6737, 0.3694, 0.6333], ["N", 0.913, 0.6601, 0.4947], ["B", 0.6519, 0.0025, 0.405], ["B", 0.4621, 0.7577, 0.3229], ["N", 0.8821, 0.4767, 0.6489], ["Si", 0.6253, 0.435, 0.3713], ["B", 0.788, 0.8388, 0.9748], ["N", 0.5695, 0.5358, 0.9814], ["N", 0.0479, 0.8671, 0.3954], ["N", 0.9608, 0.1263, 0.4203], ["Si", 0.2379, 0.3831, 0.8301], ["N", 0.4794, 0.5972, 0.6167], ["N", 0.8665, 0.7403, 0.7143], ["N", 0.2542, 0.2059, 0.2522], ["N", 0.2959, 0.2675, 0.9009], ["Si", 0.7818, 0.9974, 0.5862], ["O", 0.7154, 0.8911, 0.2117], ["N", 0.085, 0.8124, 0.8569], ["O", 0.5126, 0.4067, 0.8011], ["N", 0.2645, 0.8851, 0.4631], ["N", 0.2244, 0.6468, 0.7567], ["O", 0.9987, 0.9784, 0.9563], ["Si", 0.0054, 0.2673, 0.4746], ["Si", 0.5597, 0.666, 0.9093], ["N", 0.0922, 0.3776, 0.8022], ["N", 0.4851, 0.2192, 0.2139], ["Si", 0.2216, 0.2816, 0.377], ["Si", 0.2308, 0.5435, 0.6552], ["Si", 0.6685, 0.4722, 0.0802], ["O", 0.5378, 0.9513, 0.0932], ["N", 0.1522, 0.8678, 0.0544], ["O", 0.7894, 0.0797, 0.869], ["Si", 0.5623, 0.22, 0.0855], ["Si", 0.6042, 0.6289, 0.6528], ["O", 0.1678, 0.2044, 0.4804], ["O", 0.3029, 0.0698, 0.5888], ["N", 0.4056, 0.71, 0.4188], ["N", 0.5559, 0.7092, 0.2614], ["O", 0.3754, 0.7657, 0.0942], ["N", 0.1037, 0.0183, 0.5724], ["Si", 0.7696, 0.226, 0.1506], ["N", 0.9058, 0.2083, 0.1249], ["Si", 0.4282, 0.5875, 0.4854], ["Si", 0.5266, 0.9109, 0.963], ["N", 0.1107, 0.377, 0.3972], ["B", 0.1355, 0.7856, 0.9634], ["Si", 0.2396, 0.7737, 0.1168], ["O", 0.623, 0.5011, 0.2279], ["N", 0.2142, 0.0338, 0.9079], ["Si", 0.2828, 0.6217, 0.8907], ["N", 0.7422, 0.2175, 0.2948], ["N", 0.7475, 0.4795, 0.4322], ["B", 0.4614, 0.3139, 0.4592], ["O", 0.7586, 0.7008, 0.3338], ["B", 0.0031, 0.1611, 0.1211], ["N", 0.07, 0.7784, 0.6164], ["B", 0.5782, 0.8939, 0.6112], ["Si", 0.9509, 0.8502, 0.6601], ["N", 0.2002, 0.6863, 0.9938], ["N", 0.731, 0.0668, 0.4707], ["N", 0.6701, 0.326, 0.0897], ["O", 0.2247, 0.7876, 0.2511], ["O", 0.5644, 0.2035, 0.7432], ["O", 0.8224, 0.1012, 0.6639], ["Si", 0.2324, 0.9488, 0.5864]]}, "structure_after_r2scan": {"lattice_angstrom": [[11.812, -0.044, 0.074], [-0.044, 11.863, 0.077], [0.074, 0.077, 11.804]], "sites_fractional": [["Si", 0.6659, 0.9851, 0.1239], ["Si", 0.7343, 0.7896, 0.7479], ["B", 0.1895, 0.1065, 0.2163], ["N", 0.9743, 0.1939, 0.8143], ["B", 0.0709, 0.2472, 0.7856], ["Si", 0.3129, 0.9506, 0.8321], ["Si", 0.1449, 0.5106, 0.4603], ["O", 0.586, 0.7826, 0.9757], ["O", 0.4381, 0.3575, 0.0246], ["N", 0.8579, 0.2946, 0.4863], ["Si", 0.7858, 0.6235, 0.4411], ["Si", 0.1561, 0.7727, 0.734], ["Si", 0.0201, 0.4196, 0.6778], ["N", 0.5762, 0.305, 0.4087], ["N", 0.4488, 0.3433, 0.5782], ["B", 0.5615, 0.5911, 0.2834], ["O", 0.5765, 0.0638, 0.3438], ["N", 0.1306, 0.6382, 0.4084], ["Si", 0.8623, 0.623, 0.6279], ["B", 0.3873, 0.7695, 0.979], ["N", 0.3845, 0.0716, 0.794], ["N", 0.292, 0.4208, 0.703], ["N", 0.4127, 0.6771, 0.9042], ["N", 0.2552, 0.8808, 0.7164], ["N", 0.3917, 0.8806, 0.9278], ["B", 0.7169, 0.9951, 0.8939], ["Si", 0.1845, 0.8846, 0.3411], ["N", 0.5183, 0.5318, 0.3821], ["O", 0.7494, 0.9466, 0.016], ["N", 0.8949, 0.9189, 0.5464], ["Si", 0.5506, 0.3309, 0.6895], ["Si", 0.5128, 0.1154, 0.8387], ["N", 0.1011, 0.5146, 0.6036], ["Si", 0.4025, 0.8495, 0.4567], ["N", 0.4785, 0.8885, 0.5685], ["N", 0.5944, 0.0003, 0.875], ["N", 0.6866, 0.8969, 0.6532], ["O", 0.4503, 0.8751, 0.3241], ["Si", 0.1191, 0.999, 0.0158], ["N", 0.1061, 0.1048, 0.1194], ["N", 0.9556, 0.9489, 0.7646], ["N", 0.6331, 0.6855, 0.7809], ["Si", 0.2636, 0.1443, 0.8332], ["Si", 0.0041, 0.9895, 0.4735], ["O", 0.656, 0.8856, 0.408], ["B", 0.8178, 0.6429, 0.0431], ["Si", 0.0451, 0.7296, 0.4698], ["O", 0.76, 0.8666, 0.8597], ["O", 0.2017, 0.0069, 0.273], ["Si", 0.4568, 0.4543, 0.9239], ["Si", 0.6709, 0.8005, 0.3], ["N", 0.4845, 0.1807, 0.9675], ["N", 0.7211, 0.637, 0.5765], ["N", 0.8374, 0.7507, 0.0228], ["Si", 0.184, 0.1364, 0.6014], ["Si", 0.8193, 0.1761, 0.4132], ["Si", 0.8966, 0.0871, 0.7799], ["N", 0.3028, 0.5074, 0.5197], ["B", 0.351, 0.4114, 0.6017], ["Si", 0.5971, 0.1984, 0.312], ["B", 0.3969, 0.2636, 0.9663], ["N", 0.368, 0.2978, 0.3829], ["B", 0.0114, 0.9114, 0.8619], ["N", 0.3111, 0.4827, 0.9088], ["O", 0.029, 0.3027, 0.6058], ["N", 0.1766, 0.1927, 0.7308], ["B", 0.3766, 0.2378, 0.271], ["N", 0.792, 0.537, 0.0644], ["N", 0.6719, 0.1249, 0.1121], ["Si", 0.789, 0.4001, 0.5556], ["O", 0.6722, 0.371, 0.6319], ["N", 0.9136, 0.6613, 0.4948], ["B", 0.653, 0.0032, 0.4047], ["B", 0.4648, 0.7594, 0.3206], ["N", 0.8808, 0.4757, 0.6495], ["Si", 0.6266, 0.436, 0.37], ["B", 0.7886, 0.8403, 0.9752], ["N", 0.5671, 0.535, 0.9811], ["N", 0.0504, 0.8686, 0.3962], ["N", 0.9627, 0.1288, 0.4211], ["Si", 0.237, 0.3816, 0.8328], ["N", 0.4772, 0.5981, 0.6158], ["N", 0.8648, 0.7383, 0.7148], ["N", 0.2538, 0.2076, 0.2521], ["N", 0.2948, 0.2648, 0.9025], ["Si", 0.7827, 0.9969, 0.5852], ["O", 0.7179, 0.8958, 0.2121], ["N", 0.0833, 0.8108, 0.8589], ["O", 0.5107, 0.4063, 0.8014], ["N", 0.2666, 0.8868, 0.4621], ["N", 0.2219, 0.6444, 0.7585], ["O", 0.996, 0.9754, 0.9586], ["Si", 0.0065, 0.2697, 0.4744], ["Si", 0.5568, 0.6654, 0.9099], ["N", 0.0917, 0.3752, 0.8023], ["N", 0.486, 0.2198, 0.2139], ["Si", 0.2218, 0.2831, 0.3768], ["Si", 0.2298, 0.5426, 0.6566], ["Si", 0.6694, 0.4735, 0.0771], ["O", 0.5371, 0.9511, 0.0951], ["N", 0.1486, 0.8644, 0.0573], ["O", 0.7885, 0.0786, 0.8674], ["Si", 0.5627, 0.2221, 0.084], ["Si", 0.6022, 0.6288, 0.6524], ["O", 0.1682, 0.2053, 0.4818], ["O", 0.3043, 0.0707, 0.5893], ["N", 0.4068, 0.7111, 0.4177], ["N", 0.5592, 0.7109, 0.2602], ["O", 0.3734, 0.763, 0.0955], ["N", 0.1057, 0.0178, 0.5721], ["Si", 0.7707, 0.2282, 0.1477], ["N", 0.9078, 0.2138, 0.1187], ["Si", 0.4281, 0.5879, 0.4841], ["Si", 0.5251, 0.9093, 0.9657], ["N", 0.1114, 0.3781, 0.3982], ["B", 0.1325, 0.7833, 0.9656], ["Si", 0.2374, 0.7715, 0.1185], ["O", 0.6251, 0.5031, 0.2259], ["N", 0.2127, 0.0307, 0.9092], ["Si", 0.2809, 0.6191, 0.8926], ["N", 0.7443, 0.2185, 0.2931], ["N", 0.7488, 0.4808, 0.4304], ["B", 0.461, 0.3149, 0.4587], ["O", 0.7606, 0.7035, 0.3337], ["B", 0.0043, 0.1647, 0.1177], ["N", 0.0703, 0.7768, 0.6177], ["B", 0.5779, 0.8922, 0.6107], ["Si", 0.9511, 0.8491, 0.6608], ["N", 0.1989, 0.685, 0.9961], ["N", 0.7329, 0.0664, 0.4694], ["N", 0.6711, 0.328, 0.0877], ["O", 0.2252, 0.7868, 0.2531], ["O", 0.565, 0.2041, 0.743], ["O", 0.8246, 0.0999, 0.6616], ["Si", 0.2346, 0.9487, 0.5863]]}, "run_times": ["r²SCAN and HSE06 on the channel's crystal in our DFT code (8 atoms): 8 s on 16 vCPUs (Intel Xeon).", "melt, quench and vibrations of the glass with PET-MAD, 6 runs (135 atoms): 1,531 to 3,110 s each on 4 vCPUs (AMD EPYC, Intel Xeon).", "r²SCAN relaxation of the glass in our DFT code, with no result, 2 runs: 407 to 924 s each on 16 vCPUs (Intel Xeon).", "r²SCAN relaxation of the glass in our DFT code, 4 runs (135 atoms): 185 to 404 s each on 16 vCPUs (Intel Xeon).", "levels of the glass in our DFT code, once with HSE06 and twice with dielectric-dependent PBE0, 4 runs (135 atoms): 255 to 392 s each on 16 vCPUs (Intel Xeon).", "melt and quench of the insulator on the channel with PET-MAD, 10 runs (305 atoms): 1,459 to 2,209 s each on 16 vCPUs (AMD EPYC).", "r²SCAN relaxation of the stack in our DFT code, 10 runs (401 atoms): 203 to 559 s each on 16 vCPUs (Intel Xeon)."]}